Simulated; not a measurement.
{"formula": "Y6FeSn2", "space_group": "P-62m", "property": "plasma frequency and Fermi velocity", "method": {"name": "r²SCAN", "program": "The DFT code and BoltzTraP2 26.3.1", "known_error": "In our tests on 28 metals, its plasma frequencies missed the measured ones by 13% in the median and were mostly too high, most of all in the magnets Fe and FeSn, at 1.7 and 2.6 times the measured."}, "notes": ["BoltzTraP2 interpolated the bands from 80 irreducible k-points. The sums over the Fermi surface are at 300 K, without spin–orbit coupling. The plasma frequency is Drude's, unscreened. All electrons are taken to have one mean free path λ, which isn't calculated. Correlations that make electrons heavier are left out.", "These are the figures of the magnetic order that is given, and can change much with that order.", "The remaining notes are on the crystal's structure and ground state.", "r²SCAN puts the magnetic metals Cr, Fe and Co too low in energy beside many of their compounds, so one that has been made can seem unstable, most of all where that element is among its competing phases.", "r²SCAN can give a metal moments that are too large, or that the real one lacks, and can choose the wrong order."], "structure": {"cell": {"a": 8.199, "c": 4.329}, "sites": [["Y", "3f", 0.4074, 0, 0], ["Y", "3g", 0.7598, 0, 0.5], ["Fe", "1a", 0, 0, 0], ["Sn", "2d", "1/3", "2/3", 0.5]], "relaxed_in": "r²SCAN", "starting_structure": "a calculated one from the Alexandria database"}, "values": {"plasma_frequency_eV": 1.32, "rms_fermi_velocity_1e5_m_per_s": 2.49, "resistivity_times_mean_free_path_1e-16_ohm_m2": 74.4, "lowest_plasma_frequency_eV": 1.04, "highest_plasma_frequency_eV": 1.75, "resistivity_times_mean_free_path_along_best_axis_1e-16_ohm_m2": 43.9, "resistivity_times_mean_free_path_along_worst_axis_1e-16_ohm_m2": 114, "spin_polarisation_of_current_percent": 13}, "ground_state": {"method": "r²SCAN", "program": "dft", "energy_above_hull_meV_per_atom": 42, "magnetic_order": "ferrimagnetic"}, "notes_on_the_results": {"notes": ["The plasma frequency is 1.04 eV in the ab plane and 1.75 along c, with a root mean square of 1.32.", "The resistivity times λ is 114 × 10⁻¹⁶ Ω m² in the ab plane and 43.9 along c, with a harmonic mean of 74.4.", "The mean plasma frequency is 0.99 eV for the majority spin and 0.87 eV for the minority spin, which add in squares. In these sums the two spins have 0.19 and 0.11 states per eV and atom, with root-mean-square velocities of 2.37 and 2.70 × 10⁵ m/s. With one relaxation time, the current's spin polarisation is 13%, in favour of the majority spin."]}, "run_times": {"this_property": ["r²SCAN single point with band energies, 3 runs (9 atoms, 432 k-points, spin-polarised): from 16 s (bands at 42 k-points) to 52 s (bands at 80 k-points) on 16 vCPUs, summing to 2.0 min.", "BoltzTraP2, band interpolation and Boltzmann transport, 2 runs (9 atoms): 5 s (12 bands, 80 irreducible k-points) and 7 s (11 bands, 42 irreducible k-points) on 4 vCPUs (AMD EPYC).", "Together these used 32 vCPU-minutes."]}}